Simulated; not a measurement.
{"title": "Selective deposition: binding and first reactions of WCl₅ [tungsten pentachloride] on bare Cu(111)", "notation": "A star marks what is bound to the surface.", "series": [{"series": "Selective deposition: WCl₅ [tungsten pentachloride] on each surface", "what_changes": "the surface"}, {"series": "Selective deposition: each precursor on bare Cu(111)", "what_changes": "the precursor"}], "method": {"slab": "The slab was cut from the bulk crystal, with 4 atomic layers. The lowest 2 are held at the bulk's places. For this record DFT relaxed all but the 32 held atoms of the slab's 64 (Cu₆₄), in a periodic cell of 10.07 by 10.07 Å at 120° (0.88 nm²) that is 25 Å high.", "dft": "Plane-wave PAW DFT, with a cutoff of 510 eV (around which the plane waves fade out), a 4×4 mesh of k-points shifted from Γ by 0.5 and 0.5 of a step, Gaussian smearing of 0.2 eV and a dipole correction. Each gas is one molecule in a box, at the same cutoff. Structures were converged on r²SCAN+rVV10's own forces, to 0.03 eV/Å unless a doubt says otherwise, by our optimiser, in which a learned potential only chooses the next point. Each energy is then a single point with a search for lower electronic states, magnetic ones included. The values in optB88-vdW, rev-vdW-DF2 and RPBE are such single points on r²SCAN+rVV10's structures, and not those methods' own minima or saddles. RPBE has no dispersion term, so can put a state that dispersion binds, as it does a large adsorbed molecule, far too high.", "search_for_poses": "Poses of the whole molecule were proposed by the learned potential PET-MAD-S 1.6.0 and another learned potential, from 208 starts and by brief heating. DFT relaxed 6 of the lowest. The bound state is the lowest that stayed whole, of those and of the reactions' own starts, and a lower one may exist.", "search_for_reactions": "The sorts of reaction were chosen by rule, from the molecule's groups and the face's sites. Each was searched with the potential PET-MAD (PET-MAD-S 1.6, learned from r²SCAN without spin), with D3(BJ) added, from many docked starts at a few sites of each kind and from the lowest poses, by climbing from half-made bonds and by driving them. DFT followed the likeliest paths of the likeliest sorts, going by their tops and by how firmly their products are held. A product is its own path's, and a lower one may lie at another site. A saddle has a negative curvature in DFT, and was followed down on both sides. No barrier was searched for between the gas, the bound state and a path's own start. A lower path, or another reaction altogether, may exist.", "states": "All of these are r²SCAN+rVV10's, unless a key names another method. An atom's number is its place in the cell, and a bonded neighbour is any atom within about 1.3 times the sum of the covalent radii, which at a saddle can be a mere contact. Energies count from the surface before the step, with any arriving gas far away. An imaginary wavenumber is from DFT's curvature along a direction that the optimiser's model gave, so its size is a lower limit. Atoms' moments are Hirshfeld's. Where a molecule has no bound empty level, its LUMO is a state of its box. A d band's centre is taken from 10 eV below the Fermi level to 5 eV above. The dipole is the whole cell's, and is positive where its positive end is on top. Lists of vibrations hold the other atoms still, and so can give a smaller imaginary one. Positions are those of the molecule and the atoms that hold it, with the vacuum along +z."}, "known_errors": ["This method's transition states missed our check against measurements: r²SCAN+rVV10 put 18 of 19, mostly of small molecules on silicon and metals, lower against the gas than experiments do, and was off by 0.38 eV on average (76% of their mean size, or 3.7 decades in a rate at 250 °C), and rev-vdW-DF2 by 0.30 eV (59%). A second check judged r²SCAN+rVV10's mean errors by pass marks that we fixed beforehand. Its measurements are mostly of small molecules, and its desorptions mostly of weakly bound ones, near 200 K. The 55 free-energy barriers to desorption from metals were 22% off, mostly too high, which passes, but is no better than guessing one value for all (rev-vdW-DF2 was 30% off, mostly too low, and misses). Without Au and Ag r²SCAN+rVV10's error is 32%, which would miss. The 31 on bare oxides and graphite were 18% off, which passes (rev-vdW-DF2 was 29% off, and misses). The 20 prefactors of desorption were 1.5 decades off, mostly too high, which only just passes, but is no better than guessing one value for all. The 16 free-energy barriers to a first reaction on metals were 26% off, mostly too low, which misses (rev-vdW-DF2 was 26% off, mostly too low, and misses). The 14 free-energy barriers to a layer's decomposition on metals were 51% off, mostly too high, which misses, and is no better than guessing one value for all (rev-vdW-DF2 was 50% off, and misses). The worst was four times too high, in a perfect layer that left its fragments no free site, and 3 more layers gave no value. The 10 chances that a precursor reacts at a collision were 4.2 decades off, too high in 8, which misses, and is no better than guessing one value for all (rev-vdW-DF2 was 4.0 decades off, too high in 8, and misses). About half of those references are our estimates from the dose that saturates a face, whereas the calculation is for its best site. The 12 chances that H₂ or CH₄ reacts at a collision with a metal were 1.6 decades off, too high in 12, which passes (rev-vdW-DF2 was 1.0 decades off, too high in 10, and passes). The 43 full layers' densities were 27% off, which misses. On metals the outcome was right for 42 of 43 molecules that react on heating, and 18 of 27 that leave whole, which misses. Another 5 of its slowest cases hadn't ended. No rate was checked for a precursor of Mo, Ru or Hf, on a native oxide, or for any precursor on a layer.", "In r²SCAN+rVV10, 39 bound states moved by 0.02 eV on average (1% of the binding), and by 0.2 eV at most. The tops of 34 fastest reactions moved by 0.11 eV (11% of the barrier): four were lower by 0.1 to 0.5 eV, and three were higher, the worst by 0.8 and 1.2 eV. Once a slower reaction's top fell by 0.5 eV, which made it the fastest. Both searches share their potentials and their rules for sites, so they can miss the same path.", "Outside the rates, energies are electronic ones, extrapolated to no smearing, with no zero-point, thermal or entropy terms and no spin–orbit coupling. They hold for this slab and coverage, and the slab's size wasn't varied for this case.", "The face is one ideal slab, without steps, defects or impurities other than any that its description names, and it carries one such molecule in each cell.", "These are calculated steps on ideal slabs, and no forecast of whether or where a film grows, even where the methods agree. A rule that we built on such steps called 22 of 50 published cases of selective deposition rightly (44%), where always saying “no selectivity” gets 25."], "binding": {"value": {"quantity": "adsorption energy, which is negative where it binds. With its sign turned it's the barrier to desorption, if none lies in the way of adsorption", "eV": {"r²SCAN+rVV10": -2.83, "optB88-vdW": -1.93, "rev-vdW-DF2": -1.92, "RPBE": -0.02}, "agreement": "The slab's 3 methods with dispersion agree on the sign, and span 0.91 eV, or 32% of r²SCAN+rVV10's value."}, "relaxed_poses_above_the_lowest_in_r²SCAN+rVV10_eV": "0.00, 0.01, 0.01, 0.01, 0.02, 0.02. These are the relaxations' own energies, before any search for a lower magnetic state.", "held_by": "3 bonds between its W and the face's Cu and 6 bonds between its Cl and the face's Cu", "shortest_distances_Å": {"its W to the face's Cu": 2.53, "its Cl to the face's Cu": 2.35}, "its_most_stretched_bond": "W–Cl, by 13%", "states": {"the surface alone": {"bonded_neighbours_Å": {"Cu52": "9 Cu at 2.50 to 2.52", "Cu64": "9 Cu at 2.50 to 2.52"}, "bader_charges_e": {"Cu52": -0.03, "Cu64": -0.03}, "work_function_eV": 4.93, "d_band_centres_from_the_fermi_level_eV": {"Cu52": -2.64, "Cu64": -2.64}, "dipole_e_Å": 0.0}, "the free molecule": {"bonded_neighbours_Å": {"W65": "Cl70 2.23, Cl69 2.23, Cl67 2.24, Cl68 2.31, Cl66 2.31", "Cl68": "W65 2.31"}, "bader_charges_e": {"W65": 2.25, "Cl68": -0.49}, "moments_muB": {"molecule": 1.0, "W65": 0.74}, "homo_lumo_gap_eV": {"r²SCAN+rVV10": 0.53}}, "the bound molecule": {"bonded_neighbours_Å": {"Cu52": "Cl68 2.35, 9 Cu at 2.51 to 2.58, W65 2.89", "Cu64": "9 Cu at 2.39 to 2.57, W65 2.53", "W65": "Cl70 2.31, Cl67 2.40, Cl68 2.40, Cl66 2.51, Cl69 2.51, Cu64 2.53, Cu52 2.89, Cu63 2.89", "Cl68": "Cu52 2.35, W65 2.40"}, "bader_charges_e": {"Cu52": 0.1, "Cu64": -0.14, "W65": 1.67, "Cl68": -0.54, "sum over the atoms from the gas": -1.04}, "moments_muB": {"cell": 2.42, "Cu52": 0.02, "Cu64": 0.09, "W65": 1.8, "Cl68": 0.09}, "work_function_eV": 5.71, "dipole_e_Å": -0.36}}, "vibrations": {"method": "r²SCAN+rVV10, harmonic, with imaginary wavenumbers written as negative", "moving_atoms": "Cl5W", "zero_point_energy_less_the_reactants_eV": 0.0, "wavenumbers_per_cm": [354, 276, 266, 220, 216, 198, 190, 178, 174, 121, 118, 115, 91, 83, 74, 53, 33, 24]}, "positions_Å": "Cu49 -0.01 5.84 12.19; Cu52 1.27 3.65 12.22; Cu59 -2.54 1.45 12.19; Cu60 -3.80 3.65 12.19; Cu61 -2.54 5.83 12.19; Cu63 -0.01 1.44 12.22; Cu64 -1.24 3.62 11.97; W65 -0.60 3.25 14.39; Cl66 -3.02 2.61 14.28; Cl67 0.01 0.93 14.52; Cl68 1.72 3.88 14.52; Cl69 -1.25 5.68 14.28; Cl70 -0.92 3.44 16.67"}, "reactions": [{"sort": "scission of its W–Cl bond", "equation": "WCl₅ → WCl₄* + Cl*", "reacting_bonds": {"where_the_path's_search_began": "with the molecule's W brought to a Cu atom bonded to nine Cu, and its Cl to a Cu atom bonded to nine Cu", "bonds_to_break": ["W65–Cl66"], "pairs_that_the_search_drew_together": ["W65–Cu60", "Cl66–Cu59"]}, "outcome": "One saddle was found on the path.", "values": [{"quantity": "barrier, from the bound molecule to the highest saddle", "eV": {"r²SCAN+rVV10": 0.23, "optB88-vdW": 0.24, "rev-vdW-DF2": 0.25, "RPBE": 0.22}, "agreement": "The slab's 3 methods with dispersion span 0.02 eV, or 9% of r²SCAN+rVV10's value."}, {"quantity": "energy of the highest saddle, from the reactants apart", "eV": {"r²SCAN+rVV10": -2.6, "optB88-vdW": -1.69, "rev-vdW-DF2": -1.67, "RPBE": 0.2}, "agreement": "The slab's 3 methods with dispersion agree on the sign, and span 0.93 eV, or 36% of r²SCAN+rVV10's value. RPBE, without dispersion, has the opposite sign to r²SCAN+rVV10."}, {"quantity": "reaction energy with all the products on the surface, from the reactants apart", "eV": {"r²SCAN+rVV10": -3.07, "optB88-vdW": -2.16, "rev-vdW-DF2": -2.16, "RPBE": -0.05}, "agreement": "The slab's 3 methods with dispersion agree on the sign, and span 0.91 eV, or 30% of r²SCAN+rVV10's value. RPBE, without dispersion, has the same sign as r²SCAN+rVV10."}], "states": [{"state": "the path's start", "is": "a minimum", "energy_eV": -2.81, "lengths_Å": {"W65–Cl66": 2.51, "W65–Cu60": 2.53, "Cl66–Cu59": 2.47}, "bonded_neighbours_Å": {"Cu59": "Cl66 2.47, 9 Cu at 2.49 to 2.57", "Cu60": "9 Cu at 2.39 to 2.57, W65 2.53", "W65": "Cl67 2.31, Cl68 2.40, Cl69 2.40, Cl66 2.51, Cl70 2.52, Cu60 2.53, Cu61 2.88, Cu57 2.90", "Cl66": "Cu64 2.43, Cu59 2.47, W65 2.51"}, "bader_charges_e": {"Cu59": 0.12, "Cu60": -0.14, "W65": 1.67, "Cl66": -0.56, "sum over the atoms from the gas": -1.04}, "moments_muB": {"cell": 2.39, "Cu59": 0.01, "Cu60": 0.09, "W65": 1.8, "Cl66": 0.07}, "work_function_eV": 5.71, "dipole_e_Å": -0.36, "other_bonds_since_the_reactants": "Cu55–Cl70, Cu56–Cl70, Cu57–W65, Cu57–Cl68, Cu61–W65, Cu61–Cl69 and Cu64–Cl66 formed"}, {"state": "the saddle", "is": "a saddle", "energy_eV": -2.6, "lengths_Å": {"W65–Cl66": 3.2, "W65–Cu60": 2.48, "Cl66–Cu59": 2.38}, "imaginary_wavenumber_per_cm": 74, "bonded_neighbours_Å": {"Cu59": "Cl66 2.38, 9 Cu at 2.49 to 2.58", "Cu60": "9 Cu at 2.40 to 2.57, W65 2.48", "W65": "Cl67 2.29, Cl68 2.32, Cl69 2.40, Cl70 2.51, Cu60 2.48, Cu61 2.92, Cu57 2.96", "Cl66": "Cu59 2.38, Cu64 2.39, Cu63 2.45"}, "bader_charges_e": {"Cu59": 0.14, "Cu60": -0.19, "W65": 1.61, "Cl66": -0.56, "sum over the atoms from the gas": -1.08}, "moments_muB": {"cell": 2.27, "Cu59": 0.0, "Cu60": 0.09, "W65": 1.72, "Cl66": 0.01}, "work_function_eV": 5.48, "dipole_e_Å": -0.25, "other_bonds_since_the_reactants": "Cu55–Cl70, Cu56–Cl70, Cu57–W65, Cu57–Cl68, Cu61–W65, Cu61–Cl69, Cu63–Cl66 and Cu64–Cl66 formed"}, {"state": "the path's end", "is": "a minimum", "energy_eV": -3.07, "lengths_Å": {"W65–Cl66": 4.95, "W65–Cu60": 3.08, "Cl66–Cu59": 2.34}, "bonded_neighbours_Å": {"Cu59": "Cl66 2.34, 9 Cu at 2.48 to 2.61", "Cu60": "9 Cu at 2.47 to 2.58, Cl67 2.59, W65 3.08", "W65": "Cu57 2.32, Cu61 3.02, Cu60 3.08, Cl69 2.37, Cl70 2.37, Cl68 2.39, Cl67 2.42", "Cl66": "Cu64 2.31, Cu59 2.34, Cu63 2.42"}, "bader_charges_e": {"Cu59": 0.14, "Cu60": 0.13, "W65": 1.47, "Cl66": -0.53, "sum over the atoms from the gas": -1.31}, "moments_muB": {"cell": 1.98, "Cu59": 0.0, "Cu60": 0.01, "W65": 1.44, "Cl66": 0.01}, "work_function_eV": 5.16, "dipole_e_Å": -0.1, "other_bonds_since_the_reactants": "Cu53–Cl70, Cu56–Cl67, Cu57–W65, Cu60–Cl67, Cu61–W65, Cu61–Cl69, Cu62–Cl68, Cu63–Cl66 and 1 more formed"}], "vibrations_at_its_top": {"method": "r²SCAN+rVV10, harmonic, with imaginary wavenumbers written as negative", "moving_atoms": "Cl5W", "zero_point_energy_less_the_reactants_eV": -0.01, "wavenumbers_per_cm": [367, 323, 276, 222, 221, 189, 170, 144, 124, 117, 102, 98, 93, 82, 52, 34, 27, -71]}, "positions_Å": {"the saddle": "Cu55 5.02 1.44 12.20; Cu56 3.76 3.63 12.19; Cu57 5.01 5.83 12.22; Cu59 7.52 1.43 12.16; Cu60 6.31 3.65 12.00; Cu61 7.56 5.83 12.23; Cu63 10.08 1.45 12.18; Cu64 8.82 3.65 12.16; W65 6.32 4.31 14.39; Cl66 8.72 2.22 14.07; Cl67 6.76 3.47 16.48; Cl68 4.73 5.98 14.61; Cl69 8.11 5.90 14.54; Cl70 4.47 2.62 14.31", "the path's end": "Cu53 2.54 5.81 12.31; Cu56 3.77 3.61 12.20; Cu57 5.02 5.81 11.84; Cu59 7.52 1.42 12.17; Cu60 6.25 3.63 12.17; Cu61 7.53 5.82 12.28; Cu62 6.28 8.01 12.24; Cu63 10.08 1.48 12.17; Cu64 8.82 3.68 12.16; W65 5.16 5.73 14.15; Cl66 8.71 2.27 14.00; Cl67 5.02 3.33 14.43; Cl68 5.35 8.08 14.51; Cl69 7.47 5.62 14.68; Cl70 2.87 5.85 14.74"}}], "rates": {"about": "Rates are by transition-state theory, from each named method's energies on r²SCAN+rVV10's structures, with a value for each temperature. The spread is the range of the methods' logarithms. rev-vdW-DF2 and optB88-vdW are close kin, so their agreement shows little. Gases are ideal, with their translation, rigid rotation, symmetry number and spin. Calculated vibrations are r²SCAN+rVV10's harmonic ones, of the whole molecule and of the surface's light atoms that it engages. A small imaginary one counts as real, and any under 50 cm⁻¹ is raised to that. Every site is taken to cover 0.2 nm², to match the calculated one, to ignore its neighbours and to trap each molecule that strikes it while it's empty. Desorption follows from that by detailed balance. “At once” marks a constant over kT/h, about 10¹³ s⁻¹, where this theory fails and no spread is given. A reaction's rate is how fast an unreacted site is converted for good, if that were its only reaction. A product can fall back until its by-product leaves, or until a further step uses it up, which is assumed to take a second. Only the time that a site spends unreacted is counted, so a rate can exceed that step's. The rate includes the wait for a molecule, so it can't exceed the collisions, and methods that all reach that limit may still differ on the barrier. Tunnelling, other conformers and a weakly bound molecule's free gliding are left out, so the spread isn't the whole error. These are single steps on an ideal face, and not rates of growth.", "celsius": [150, 250, 350, 450], "gas_pressure_Pa": 10, "log10_collisions_with_a_site_per_second": [4.1, 4.1, 4.0, 4.0], "the_whole_molecule": {"vibrations": "calculated", "entropy_of_adsorption_J_per_mol_K_at_250_C_and_1_bar": -187, "desorption": {"log10_prefactor_per_second_at_250_C": 17.6, "arrhenius_activation_energy_eV_at_250_C": {"r²SCAN+rVV10": 2.72, "rev-vdW-DF2": 1.81, "optB88-vdW": 1.83}, "log10_rate_constant_per_second": {"r²SCAN+rVV10": [-14.8, -8.6, -4.4, -1.4], "rev-vdW-DF2": [-4.0, 0.1, 2.9, 4.9], "optB88-vdW": [-4.2, 0.0, 2.8, 4.8], "spread": [10.8, 8.7, 7.3, 6.3]}}, "log10_share_of_sites_taken_if_it_did_not_react": {"r²SCAN+rVV10": [0.0, 0.0, 0.0, 0.0], "rev-vdW-DF2": [0.0, 0.0, 0.0, -1.0], "optB88-vdW": [0.0, 0.0, 0.0, -0.9], "spread": [0.0, 0.0, 0.0, 1.0]}}, "reactions": [{"equation": "WCl₅ → WCl₄* + Cl*", "note": "By r²SCAN+rVV10 at 150 °C its product mostly falls back, so its rate rests on the assumed further step, and would be higher if that is quicker, as when its parts move apart on the metal or one of them desorbs.", "vibrations": "calculated", "over_its_transition_state_from_the_bound_molecule": {"log10_prefactor_per_second_at_250_C": 12.7, "arrhenius_activation_energy_eV_at_250_C": {"r²SCAN+rVV10": 0.23, "rev-vdW-DF2": 0.24, "optB88-vdW": 0.24}, "log10_rate_constant_per_second": {"r²SCAN+rVV10": [10.0, 10.5, 10.9, 11.1], "rev-vdW-DF2": [9.8, 10.3, 10.7, 11.0], "optB88-vdW": [9.8, 10.4, 10.7, 11.0], "spread": [0.2, 0.2, 0.2, 0.1]}}, "log10_reverse_rate_constant_per_second": {"r²SCAN+rVV10": [7.0, 8.1, 8.8, 9.3], "rev-vdW-DF2": [6.8, 7.9, 8.7, 9.2], "optB88-vdW": [7.0, 8.1, 8.8, 9.3], "spread": [0.2, 0.2, 0.1, 0.1]}, "log10_rate_of_first_reaching_its_product_per_site_per_second": {"r²SCAN+rVV10": [4.1, 4.1, 4.0, 4.0], "rev-vdW-DF2": [4.1, 4.1, 4.0, 4.0], "optB88-vdW": [4.1, 4.1, 4.0, 4.0], "spread": [0.0, 0.0, 0.0, 0.0]}, "log10_rate_per_site_per_second": {"r²SCAN+rVV10": [2.9, 2.4, 2.0, 1.8], "rev-vdW-DF2": [2.9, 2.4, 2.0, 0.8], "optB88-vdW": [2.8, 2.3, 1.9, 0.8], "spread": [0.1, 0.1, 0.1, 1.0]}}]}, "run_times": ["placing of the adsorbate's starts, by geometry alone: 2 s on 4 vCPUs (Intel Xeon).", "relaxations with a learned potential, and not DFT, 2 runs (70 atoms): 2 to 17 s each on one shared H100.", "anneals by molecular dynamics, and relaxations with a learned potential, and not DFT, 2 runs (70 atoms): 39 to 55 s each on one shared H100.", "search for poses with the learned potential PET-MAD-S 1.6.0 and D3 (70 atoms): 1,248 s on 16 vCPUs (AMD EPYC).", "r²SCAN+rVV10 relaxation, with the learned potential PET-MAD choosing the steps (64 atoms): 83 s on 16 vCPUs (AMD EPYC).", "r²SCAN+rVV10 single point, with a search for lower electronic states (64 atoms): 494 s on 16 vCPUs (AMD EPYC).", "r²SCAN+rVV10 relaxation of a molecule in the DFT code, with the learned potential PET-MAD choosing the steps (6 atoms): 146 s on 8 vCPUs (AMD EPYC).", "r²SCAN+rVV10 single point of a molecule in the DFT code, with a search for lower electronic states (6 atoms): 61 s on 8 vCPUs (AMD EPYC).", "r²SCAN+rVV10 relaxation, with the learned potential PET-MAD choosing the steps, 7 runs (70 atoms): 333 to 863 s each on 32 vCPUs (AMD EPYC, Intel Xeon).", "r²SCAN+rVV10 single point, with a search for lower electronic states, 5 runs (70 atoms): 240 to 1,076 s each on 32 vCPUs (AMD EPYC, Intel Xeon).", "search for the step's paths with the learned potential PET-MAD and D3(BJ) (70 atoms): 1,430 s on 32 vCPUs (AMD EPYC).", "r²SCAN+rVV10 search for saddles and their ends in the DFT code, with the learned potential PET-MAD choosing the steps (70 atoms): 10,005 s on 32 vCPUs (Intel Xeon).", "rev-vdW-DF2 single point of a molecule in the DFT code, with a search for lower electronic states (6 atoms): 58 s on 8 vCPUs (AMD EPYC).", "optB88-vdW single point of a molecule in the DFT code, with a search for lower electronic states (6 atoms): 58 s on 8 vCPUs (AMD EPYC).", "RPBE single point of a molecule in the DFT code, with a search for lower electronic states (6 atoms): 73 s on 8 vCPUs (Intel Xeon).", "rev-vdW-DF2 single point, with a search for lower electronic states (64 atoms): 218 s on 16 vCPUs (AMD EPYC).", "optB88-vdW single point, with a search for lower electronic states (64 atoms): 267 s on 16 vCPUs (AMD EPYC).", "RPBE single point, with a search for lower electronic states (64 atoms): 198 s on 16 vCPUs (AMD EPYC).", "rev-vdW-DF2 single points on 3 structures in the DFT code, with a search for lower electronic states (70 atoms): 1,463 s on 32 vCPUs (Intel Xeon).", "optB88-vdW single points on 3 structures in the DFT code, with a search for lower electronic states (70 atoms): 1,384 s on 32 vCPUs (Intel Xeon).", "RPBE single points on 3 structures in the DFT code, with a search for lower electronic states (70 atoms): 454 s on 32 vCPUs (AMD EPYC).", "r²SCAN+rVV10 force constants by finite differences in the DFT code, 6 runs (70 atoms): 896 to 3,088 s each on 32 vCPUs (AMD EPYC, Intel Xeon).", "r²SCAN+rVV10 force constants by finite differences in the DFT code (6 atoms): 308 s on 8 vCPUs (AMD EPYC).", "rev-vdW-DF2 single point, with a search for lower electronic states (70 atoms): 500 s on 32 vCPUs (Intel Xeon).", "optB88-vdW single point, with a search for lower electronic states (70 atoms): 396 s on 32 vCPUs (Intel Xeon).", "RPBE single point, with a search for lower electronic states (70 atoms): 448 s on 32 vCPUs (Intel Xeon)."]}